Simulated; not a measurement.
{"formula": "SnV4Se8", "space_group": "F-43m", "property": "magnetic moments under pressure", "method": {"name": "r²SCAN, from cells of slightly less and more volume with the shape and atoms relaxed, at 0 K", "program": "dft", "known_error": "In our tests of r²SCAN on three strongly magnetic metals, the net moment's fall with pressure was within 12% of the measured one in two of them, but three times too small in YFe₂, and in 29 crystals whose d ln m/d ln V was 1 or more, another meta-GGA found no magnetic order in half, and typically differed by a factor of two in the rest."}, "notes": ["The values leave out spin–orbit coupling.", "The remaining notes are on the crystal's structure and ground state.", "Without a U, r²SCAN can turn an insulating sulfide or selenide with moments into a metal, as r²SCAN did GaV₄S₈ in our tests, though most such metals had no gap in HSE06 either.", "r²SCAN can give a metal moments that are too large, or that the real one lacks, and can choose the wrong order."], "caution": "Some of these results are doubtful; see the notes after them.", "structure": {"cell": {"a": 10.546}, "sites": [["Sn", "4a", 0, 0, 0], ["V", "16e", 0.3913, 0.3913, 0.3913], ["Se", "16e", 0.141, 0.141, 0.141], ["Se", "16e", 0.6248, 0.6248, 0.6248]], "relaxed_in": "r²SCAN", "starting_structure": "a calculated one, made by putting other elements into a structure from the Materials Project or the Crystallography Open Database and relaxing it with the learned potential PET-OMat"}, "values": {"hydrostatic_bulk_modulus_GPa": 55.2}, "ground_state": {"method": "r²SCAN", "program": "dft", "energy_above_hull_meV_per_atom": 12, "magnetic_order": "ferromagnetic"}, "notes_on_the_results": {"notes": ["With 2% less and more volume (steps of 0.02 in ln V), and the shape and atoms relaxed, in the same magnetic order, the pressure changes by +1.15 and −1.06 GPa, which is a bulk modulus of 55.2 GPa.", "The integral of the spin density's size, which is 0.78 μB per atom, changes by −0.72% when squeezed and by +0.67% when stretched, so d ln m/d ln V is 0.35. The net moment changes by −0.030 and +0.023 μB per formula unit.", "A small strain leads to a lower energy, so the structure may be unstable, and these results are for it with its symmetry kept.", "The remaining notes are on the crystal's structure and ground state.", "Spin–orbit coupling takes the ground state's density of states at the Fermi level from 1.13 to 0.81 per eV per atom. So large a change may come from a sharp peak, and is then unreliable."]}, "run_times": {"this_property": ["r²SCAN relaxation in a fixed cell, 3 runs (13 atoms, 7×7×7 k-mesh, spin-polarised): from 23 s (3 steps) to 28 s (4 steps) on 16 vCPUs (AMD EPYC), summing to 75 s."]}}